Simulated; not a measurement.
{"formula": "Tl2Ba2AgO6", "space_group": "C2/m", "property": "optical response and colour of a metal", "method": {"name": "r²SCAN", "program": "dft", "known_error": "In our tests on 21 metals, its reflectance near 633 nm missed the measured one by 4 percentage points in the median, but by 19 to 28 in copper, TiN and AuAl₂, and in an earlier test by 38 in VN."}, "notes": ["The spectrum is that of independent particles, without local fields or spin–orbit coupling. The free electrons' damping isn't calculated, but taken as 0.1 eV. The transitions between bands are smeared by 0.1 eV, and their lifetimes, which would smooth peaks and dips, are left out.", "A reflectance is a flat surface's at normal incidence, and the colour is that of its mirror reflection in daylight. They and ε are means over polarisations. The film is free-standing and has that mean ε, and the sunlight is AM1.5G. The sphere is far smaller than the wavelength, and a value for a range is a mean over photon energy. The dip is the lowest clear local minimum from 390 to 750 nm, and its place is only rough.", "The lowest plasmon is taken as the first energy at which ε₁ rises through zero with an ε₂ under 2, or under 5 if that zero is sharp. The strongest peak of energy loss can lie far higher."], "caution": "The crystal's structure or ground state is in some doubt; see the notes after the results.", "values": {"unscreened_plasma_energy_of_free_electrons_eV": 2.49, "least_unscreened_plasma_energy_over_polarisations_eV": 0.22, "polarisation_of_plasmon_and_onset": "in the direction in which the crystal conducts best", "lowest_plasmon_eV": 1.44, "interband_onset_eV": 0.57, "width_of_clear_window_above_plasmon_eV": 1.04, "reflectance_percent": {"450 nm": 18, "550 nm": 15, "633 nm": 12, "650 nm": 11}, "permittivity_at_633_nm": {"ε1": 4.6, "ε2": 0.57}, "dip_in_reflectance": {"wavelength_nm": 730, "reflectance_percent": 8}, "interband_ε2": {"0.5 eV": 1.0, "0.75 eV": 1.7, "1 eV": 2.8, "1.25 eV": 1.7, "1.5 eV": 0.74, "2 eV": 0.66, "3 eV": 2.9, "5 eV": 2.0}, "colour_CIELAB": {"L*": 45, "a*": -1, "b*": -7, "C*": 7}, "sunlight_absorbed_by_an_opaque_piece_percent": 73, "daylight_through_a_10_nm_film_percent": 82, "width_of_hyperbolic_range_eV": 0.76, "absorption_of_a_small_sphere_in_water_um2_per_um3": {"400 to 700 nm": 5.3, "700 to 1350 nm": 18}, "mean_interband_ε2_from_800_to_2500_nm": 1.8}, "structure": {"cell": {"a": 5.824, "b": 5.739, "c": 11.805, "beta": 103.93}, "sites": [["Tl", "4i", 0.1781, 0, 0.4058], ["Ag", "2a", 0, 0, 0], ["Ba", "4i", 0.42, 0, 0.8358], ["O", "4e", 0.25, 0.25, 0], ["O", "4i", 0.12, 0, 0.2325], ["O", "4i", 0.2552, 0, 0.5832]], "relaxed_in": "r²SCAN", "starting_structure": "a calculated one, made by putting other elements into a structure from the Materials Project or the Crystallography Open Database and relaxing it with the learned potential PET-OMat"}, "ground_state": {"method": "r²SCAN", "program": "dft", "energy_above_hull_meV_per_atom": 55, "magnetic_order": "none"}, "notes_on_the_results": {"notes": ["The free electrons' plasma energy is 2.49 eV (3.0 along a, 3.0 along b and 0.2 perpendicular to the ab plane). The plasmon is given for light polarised in the direction in which the crystal conducts best. With the transitions between bands, the lowest plasmon lies at 1.44 eV, where that polarisation's ε₁ rises through zero and ε₂, with the free electrons' part, is 1.0.", "Up to 8 eV, the mean ε₂ of the transitions between bands has local peaks of 2.9 at 1.0 eV, 6.0 at 3.4 eV and 5.2 at 6.1 eV. For light polarised in the direction in which the crystal conducts best, the ε₂ of the transitions between bands first reaches 1 at 0.57 eV. It stays under 1 from the plasmon up to 2.47 eV, which is a clear window of 1.04 eV.", "At 633 nm, by axis, ε is 2.4 + 0.46i along a, 2.4 + 0.43i along b and 9.2 + 0.81i perpendicular to the ab plane. Depending on the polarisation, the reflectance runs from 5 to 25%, a contrast of 21 points by the unrounded values.", "Between 0.5 and 5 eV, a small sphere of it in water absorbs with its most prominent peak at 1.07 eV, where its cross-section for each volume is 52 μm² per μm³ and ε is −3.3 + 1.5i for the polarisation that absorbs most. The sphere's plasmon needs ε₁ near −3.5 and a small ε₂.", "From 0.3 eV, the lowest energy that is looked at, to 1.06 eV the crystal is hyperbolic: ε₁ is negative for one polarisation and positive for another, and in both larger in size than ε₂. The loss matters least at 0.62 eV, where ε is −18 + 4.7i along b and 11 + 2.4i perpendicular to the ab plane. Its upper end is set by the positive ε₁, and just beyond it ε is 6.8 + 7.1i perpendicular to the ab plane.", "The remaining notes are on the crystal's structure and ground state.", "By the formula's charges, there are holes on its Ag or its anions, which r²SCAN may spread too far. So the real crystal may have moments or a gap, as most other salts with such holes do in our calculations."]}, "run_times": {"this_property": ["r²SCAN single point with independent-particle optics (11 atoms, 363 k-points, 119 bands, k·p interpolation between the k-points): 62 s on 16 vCPUs (Intel Xeon)."]}}